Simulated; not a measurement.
{"formula": "C12H15Cl2O4P", "space_group": "P2_1", "property": "spin–orbit splittings at the band edges", "method": {"name": "r²SCAN with spin–orbit coupling", "program": "dft", "known_error": "In our tests on 11 semiconductors with no atom heavier than tellurium, r²SCAN's split-off energies were typically 5% under the measured ones (in Carrier and Wei, arXiv:cond-mat/0403409), while its gaps are usually too narrow, and its spin splittings have had only one test against measurement (Sakano et al., arXiv:1205.3005)."}, "notes": ["The bands, and so the gap, were made self-consistent with spin–orbit coupling, with no atom moved.", "Coordinates of k are in the reciprocal axes of the conventional cell.", "The remaining notes are on the crystal's structure and ground state.", "In a crystal of molecules, the gap in r²SCAN+rVV10 was typically 35 to 45% narrower than by G₀W₀ in our tests."], "values": {"r²SCAN_gap_without_the_coupling_eV": 4.27, "r²SCAN_gap_with_the_coupling_eV": 4.27, "valence_top_at": "near k = (0, 0.42, 0.5)", "conduction_bottom_at": "near k = (0.17, 0, 0)", "valence_spin_splitting_meV": 1, "conduction_spin_splitting_meV": 1}, "structure": {"cell": {"a": 6.932, "b": 9.623, "c": 10.419, "beta": 93.49}, "sites": [["C", "2a", 0.0147, 0, 0.3819], ["C", "2a", 0.0355, 0.5859, 0.7358], ["C", "2a", 0.0692, 0.2376, 0.0953], ["C", "2a", 0.1069, 0.1644, 0.2087], ["C", "2a", 0.1146, 0.7305, 0.9655], ["C", "2a", 0.2201, 0.5862, 0.7971], ["C", "2a", 0.2287, 0.9336, 0.6846], ["C", "2a", 0.2609, 0.6552, 0.9127], ["C", "2a", 0.311, 0.1395, 0.8234], ["C", "2a", 0.3736, 0.0502, 0.712], ["C", "2a", 0.3909, 0.1369, 0.5908], ["C", "2a", 0.4305, 0.4826, 0.2533], ["H", "2a", 0.0955, 0.4193, 0.6096], ["H", "2a", 0.18, 0.2993, 0.0537], ["H", "2a", 0.1891, 0.8412, 0.4015], ["H", "2a", 0.1722, 0.1902, 0.8006], ["H", "2a", 0.2046, 0.8768, 0.7724], ["H", "2a", 0.2509, 0.1656, 0.2553], ["H", "2a", 0.2765, 0.8614, 0.6123], ["H", "2a", 0.2956, 0.0749, 0.9086], ["H", "2a", 0.3192, 0.5611, 0.2327], ["H", "2a", 0.4047, 0.6518, 0.9591], ["H", "2a", 0.383, 0.4175, 0.3314], ["H", "2a", 0.418, 0.2204, 0.8465], ["H", "2a", 0.4514, 0.0767, 0.5144], ["H", "2a", 0.4409, 0.4177, 0.1678], ["H", "2a", 0.4799, 0.2287, 0.6103], ["P", "2a", 0.0144, 0.0988, 0.5316], ["O", "2a", 0.0388, 0.9868, 0.6419], ["O", "2a", 0.1622, 0.683, 0.4582], ["O", "2a", 0.2012, 0.9399, 0.3767], ["O", "2a", 0.2031, 0.1911, 0.5415], ["Cl", "2a", 0.1657, 0.8213, 0.107], ["Cl", "2a", 0.411, 0.5024, 0.7298]], "relaxed_in": "r²SCAN+rVV10", "starting_structure": "a measured one from the Crystallography Open Database"}, "ground_state": {"method": "r²SCAN+rVV10", "program": "dft", "energy_above_hull_meV_per_atom": 179, "magnetic_order": "none"}, "notes_on_the_results": {"notes": ["Without the coupling, neither edge is a threefold level that lies clear of the other bands, so no split-off energy is given.", "Spins at the valence edge: the band's two branches lie 1.5 meV apart. The edge lies 0.054 Å⁻¹ from the zone-boundary point k = (0, 0.5, 0.5), where time reversal makes them meet, and 1.8 meV higher than the band there. That is more than the splitting, so the edge has been moved by something else, and no linear coefficient describes it.", "Spins at the conduction edge: the band's two branches lie within 1 meV of each other. The edge lies 0.151 Å⁻¹ from Γ, where time reversal makes them meet, and 1.2 meV lower than the band there. That is more than the splitting, so the edge has been moved by something else, and no linear coefficient describes it.", "The remaining notes are on the crystal's structure and ground state.", "Its volume ends 7% smaller than in the measured structure from which it began. The calculation leaves out thermal and zero-point expansion."]}, "run_times": {"this_property": ["r²SCAN single point, 2 runs (68 atoms): 10 s (16 k-points) and 27 s (60 k-points) on 16 vCPUs (AMD EPYC).", "r²SCAN single point with band energies, 2 runs (68 atoms, 16 k-points): 15 s (bands at 21 k-points) and 32 s (bands at 60 k-points) on 16 vCPUs (AMD EPYC).", "r²SCAN+SOC single point with band energies (68 atoms, 16 k-points, with a search for the band edges over many further k-points): 8.8 min on 16 vCPUs (Intel Xeon).", "Together these used 2.7 vCPU-hours."]}}